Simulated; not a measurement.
{"formula": "Ti3Au4In", "space_group": "P4/mmm", "property": "optical response and colour of a metal", "method": {"name": "r²SCAN", "program": "dft", "known_error": "In our tests on 21 metals, its reflectance near 633 nm missed the measured one by 4 percentage points in the median, but by 19 to 28 in copper, TiN and AuAl₂, and in an earlier test by 38 in VN."}, "notes": ["The spectrum is that of independent particles, without local fields or spin–orbit coupling. The free electrons' damping isn't calculated, but taken as 0.1 eV. The transitions between bands are smeared by 0.1 eV, and their lifetimes, which would smooth peaks and dips, are left out.", "A reflectance is a flat surface's at normal incidence, and the colour is that of its mirror reflection in daylight. They and ε are means over polarisations. The film is free-standing and has that mean ε, and the sunlight is AM1.5G. The sphere is far smaller than the wavelength, and a value for a range is a mean over photon energy.", "r²SCAN puts the filled d bands of Au too high, so any transitions from them begin too low, in a true metal by some tenths of an eV. These are the figures of the magnetic order that is given, and can change much with that order. The plasma energy and colour can be far off if the moments are false.", "The lowest plasmon is taken as the first energy at which ε₁ rises through zero with an ε₂ under 2, or under 5 if that zero is sharp. The strongest peak of energy loss can lie far higher. Over 8 eV ε₁ often grazes zero, so the plasmon can be many eV wide, and another zero could have counted. Its energy hasn't been tested against measurement.", "The remaining notes are on the crystal's structure and ground state.", "r²SCAN can give a metal moments that are too large, or that the real one lacks, and can choose the wrong order."], "values": {"unscreened_plasma_energy_of_free_electrons_eV": 4.19, "least_unscreened_plasma_energy_over_polarisations_eV": 3.54, "polarisation_of_plasmon_and_onset": "across c", "lowest_plasmon_eV": 11.62, "interband_onset_eV": null, "reflectance_percent": {"450 nm": 45, "550 nm": 51, "633 nm": 56, "650 nm": 56}, "permittivity_at_633_nm": {"ε1": -3.4, "ε2": 17}, "interband_ε2": {"0.5 eV": 59, "0.75 eV": 45, "1 eV": 33, "1.25 eV": 30, "1.5 eV": 27, "2 eV": 17, "3 eV": 12, "5 eV": 13}, "plasmonic_quality_−ε1/ε2_at_633_nm": 0.2, "colour_CIELAB": {"L*": 77, "a*": 2, "b*": 6, "C*": 7}, "sunlight_absorbed_by_an_opaque_piece_percent": 42, "daylight_through_a_10_nm_film_percent": 29, "width_of_hyperbolic_range_eV": 0.0, "absorption_of_a_small_sphere_in_water_um2_per_um3": {"400 to 700 nm": 18, "700 to 1350 nm": 5.2}, "mean_interband_ε2_from_800_to_2500_nm": 37}, "structure": {"cell": {"a": 4.296, "c": 7.639}, "sites": [["Ti", "1a", 0, 0, 0], ["Ti", "1b", 0, 0, 0.5], ["Ti", "1c", 0.5, 0.5, 0], ["Au", "4i", 0, 0.5, 0.2417], ["In", "1d", 0.5, 0.5, 0.5]], "relaxed_in": "r²SCAN", "starting_structure": "a calculated one from the Alexandria database"}, "ground_state": {"method": "r²SCAN", "program": "dft", "energy_above_hull_meV_per_atom": 62, "magnetic_order": "ferromagnetic"}, "notes_on_the_results": {"notes": ["The free electrons' plasma energy is 4.19 eV (4.5 across c and 3.5 along c). The plasmon is given for light polarised across c, where the crystal conducts best. That polarisation's ε₁ first rises through zero at 2.40 eV, but with an ε₂ of 14 that is too damped to count as a plasmon. The lowest zero that is sharp, or has little loss, is the plasmon at 11.62 eV.", "Up to 8 eV, the mean ε₂ of the transitions between bands has a local peak of 13 at 4.9 eV. For light polarised across c, the ε₂ of the transitions between bands is already over 1 at 0.3 eV, the lowest energy that is looked at, so no onset is given. A clear window, in which it stays under 1 just above the plasmon, is looked for only where the plasmon lies under 5 eV.", "At 633 nm, depending on the polarisation, it reflects 54% across c and 59% along c, a contrast of 5 points.", "The absorption of a small sphere of it in water has no strong, clear peak between 0.5 and 5 eV, but rises to 40 μm² per μm³ by 5 eV. The sphere's plasmon needs ε₁ near −3.5 and a small ε₂.", "From 2.40 eV to 2.71 eV, ε₁ is negative for one polarisation and positive for another, and that is the widest of several such stretches. But to count as hyperbolic it has to be larger in size than ε₂ in both, and no such range is 0.05 eV wide. Within that stretch it comes nearest at 2.61 eV, where ε is 0.80 + 14i across c and −0.72 + 11i along c."]}, "run_times": {"this_property": ["r²SCAN single point with independent-particle optics (8 atoms, 640 k-points, 320-point k-mesh for the optics, 124 bands, k·p interpolation between the k-points, spin-polarised): 95 s on 4 vCPUs (AMD EPYC)."]}}